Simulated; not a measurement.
{"formula": "Mg2Sn", "space_group": "Fm-3m", "property": "relaxed structure and ground state", "method": {"name": "r²SCAN+D3", "program": "dft", "in_general": "The crystal is relaxed with density functional theory in a plane-wave PAW code, using r²SCAN+D3, with spin. That is r²SCAN, a meta-GGA functional, with the D3(BJ) correction for dispersion forces. DFT starts from a learned potential's guess (PET-MAD or PET-OMat) where that lies near the starting structure, and from the starting structure too where the guess goes far. A few collinear magnetic orders are tried wherever a moment survives, and the relaxation keeps the starting symmetry unless such an order lowers it. All this is at 0 K, for perfectly ordered crystals, without zero-point energy, spin–orbit coupling or a Hubbard U. D3 adds an attraction between pairs of atoms, whose strength goes by their elements and their numbers of neighbours. It is used with Becke–Johnson damping and without its three-body term. D4 has one, but its pair terms differ too, since they depend on charges and have other fitted numbers. In the binding between layers, chains or molecules, that difference outweighed the triples in about half of 38 crystals that we compared. For some elements the pairs' strength can change abruptly with the number of neighbours, which put steps of up to 75 meV per atom in the energies of their measured crystals as we scaled the cells. Such steps turned up with Cr, Mn, Fe, Co, Ni, Ge, Mo, Tc, Ru, Pd, In, Sn, W, Re, Tl and Pb, though seldom with some of them."}, "notes": ["The dispersion term of r²SCAN+D3 can change abruptly with an atom's number of neighbours. As we scaled measured crystals' cells, this put steps of up to 6 meV per atom in the energies of some with Sn. We didn't check this crystal or its elements' references for such a step. One could make its cell and energy wrong."], "structure": {"cell": {"a": 6.716}, "sites": [["Mg", "8c", 0.25, 0.25, 0.25], ["Sn", "4a", 0, 0, 0]], "relaxed_in": "r²SCAN+D3", "starting_structure": "a measured one from the Crystallography Open Database", "before_relaxation": {"space_group": "Fm-3m", "cell": {"a": 6.759}, "sites": [["Mg", "8c", 0.25, 0.25, 0.25], ["Sn", "4a", 0, 0, 0]]}}, "values": {"volume_Å3_per_atom": 25.24, "density_g_per_cm3": 3.67, "formation_energy_eV_per_atom": -0.263, "band_gap_eV": 0.23, "least_direct_gap_eV": 2.11, "magnetic_order": "none"}, "measured": ["Measured at an unlisted temperature: a = 6.759 Å (Brauer and Tiesler, Zeitschrift für anorganische und allgemeine Chemie 262, 319, 1950; COD 1537878). The relaxed volume is 1.9% smaller."], "notes_on_the_results": {"notes": ["Relaxed Mg₂Sn: space group Fm-3m, 3 atoms in the primitive cell, 25.24 Å³ per atom, 3.67 g/cm³", "Neighbours: Mg has 4 Sn at 2.91 Å and 6 Mg at 3.36 Å. Sn has 8 Mg at 2.91 Å [cube].", "Formation energy: −0.263 eV per atom, from hcp Mg (space group P6_3/mmc) and grey Sn (space group Fd-3m).", "Magnetism: no moments survive from a start with parallel spins.", "Band gap (r²SCAN+D3): 0.23 eV, indirect, from Γ to X. The least direct gap is 2.11 eV, at L."]}, "run_times": {"this_calculation": ["r²SCAN+D3 single point, 4 runs (3 atoms): from 1 s (8×8×8 k-mesh) to 2 s (6×6×6 k-mesh, spin-polarised, light settings) on 4 vCPUs (AMD EPYC), summing to 6 s.", "r²SCAN+D3 relaxation (3 atoms, 6×6×6 k-mesh, 4 steps): 7 s on 4 vCPUs (AMD EPYC).", "r²SCAN+D3 single point with band energies, 4 runs (3 atoms, 7×7×7 k-mesh): from 1 s (bands at 30 k-points) to 2 s (bands at 4 k-points) on 4 vCPUs (AMD EPYC), summing to 6 s.", "s-dftd3, D3 dispersion energies at several volumes (3 atoms): 1 s on 4 vCPUs (AMD EPYC).", "Together these used 80 vCPU-seconds."]}}